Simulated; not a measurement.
{"formula": "ZnO", "space_group": "P6_3mc", "property": "a dopant's or impurity's charge states, levels and formation energy", "of": {"defect": "Ag on Zn's site"}, "series": ["Guests on Zn's site in ZnO (P6_3mc)", "Ag on Zn's site in different crystals"], "results": {"r²SCAN": {"method": {"name": "r²SCAN supercell at one k-point, searched from several starting structures in PBEsol, corrected for its size, and set against HSE06's band edges, with the energies of the states that are stable or nearly so from a larger supercell of 140 atoms", "program": "VASP 6.6.1 for the supercells and the alignment of the band edges, and our DFT code for the host's permittivities, gap in HSE06 and competing phases, with our own scripts for the search, the relaxations and the size correction", "known_error": "As it's run here, against 33 measured levels of 4d and 5d metals on a site (21 in Si or Ge), this method was 0.18 eV off on average, or 14% of the gap (35% at worst), and mostly too high, where guessing mid-gap is 26% off. Any that it didn't find in the gap (5) count as at its edge. That passed our mark. As it's run here, 23 levels of single acceptors were 0.20 eV from measured ones on average, or 48% of their mean depth, and mostly too deep. It gave no value for 1 more, which may be the harder ones. The tests of the method as it's run here weren't blind: the calculation, and our rules for which values count, were refined after results on those cases had been seen, though nothing was fitted to them. With earlier builds and no larger supercell, a blind test missed our pass mark on 15 acceptors, whose depths were 0.20 eV from measured ones on average (75% of the mean depth), and mostly too large. Localised holes have come out as much as 0.8 eV too deep, which for Zn in Ga₂O₃ was 108% of the measured depth. Formation energies were checked only for 8 interstitial 3d metals in Si, and were 0.43 eV (16%) from measured ones on average, and mostly too low.", "formation_energies": "They are VASP's, all raised by 0.01 eV, which is our DFT code's difference from it on single points at a charge of −1, each with its own elements. That is because VASP's PAW files here are lighter."}, "values": {"host_band_gap_in_HSE06_eV": 2.54, "stable_charges": [0, -1], "further_charges_may_be_stable": true, "transition_levels": [{"charges": "0/-1", "rests_on": "the carrier's orbital in the distorted cell without it, which avoids self-interaction", "above_valence_band_eV": 1.43, "below_conduction_band_eV": 1.11, "kind": "hole localised at the defect"}], "formation_energy_with_fermi_level_at_valence_band_top_eV": {"0": 2.09, "-1": 3.52}, "formation_energy_with_fermi_level_in_mid_gap_eV": 2.09, "growth_for_these_energies": {"favours_the_defect": "most", "chemical_potentials_from_elements_at_0_K_eV": {"Ag": 0.0, "Zn": -2.18}, "in_equilibrium_with": ["elemental Ag", "O₂ gas at 1000 K and 1 bar"]}, "unpaired_electrons": {"0": 1, "-1": 0}, "capture_of_a_carrier": {"charge_before": 0, "captures": "electron", "zero_phonon_line_eV": 1.11, "relaxation_energy_eV": 0.58, "mean_phonon_energy_meV": 56, "huang_rhys_factor": 10.4, "classical_barrier_to_nonradiative_capture_eV": 0.12, "emission_peak_if_radiative_eV": 0.53, "emission_width_at_300_K_eV": 0.48}}, "bader_charges": {"method": "Bader's partition of r²SCAN's density in our DFT code, on VASP's structures and spins, in units of e. They are usually much smaller than formal charges.", "by_the_cell's_charge": {"+1": {"guest": 0.88, "atom_that_it_replaces": 1.29, "nearest_neighbours": [{"element": "O", "count": 4, "mean_charge": -1.16, "in_the_perfect_crystal": -1.29}]}, "−1": {"guest": 0.54, "atom_that_it_replaces": 1.29, "nearest_neighbours": [{"element": "O", "count": 4, "mean_charge": -1.27, "in_the_perfect_crystal": -1.29}]}}}, "second_code": {"method": "Our DFT code repeated the stable states in r²SCAN as single points on VASP's structures and spins, with its own PAW files and its own energies of the elements. It then searched each for a lower electronic state, with the spin free and the atoms held. The structures, the band edges, any change in a larger supercell and any hydrogen-like estimate are taken from the first calculation, so those aren't checked. For a localised carrier only the closed shell at its structure was repeated, since its energy is taken from that.", "levels_above_valence_band": {"(0/−1)": {"VASP_eV": 1.43, "dft_eV": 1.41, "difference_as_percent_of_the_gap": -0.9}}, "formation_energy_from_the_elements_in_mid_gap": {"VASP_eV": 4.26, "dft_eV": 4.28, "difference_as_percent": 0.4}, "search_by_charge": {"+1": "It found no state more than 0.05 eV lower.", "−1": "It found no state more than 0.05 eV lower."}}}, "HSE06": {"method": {"name": "HSE06 supercell at one k-point, with the atoms relaxed from where r²SCAN left them after a search in PBEsol, and corrected for its size, with r²SCAN's changes of energy in a larger supercell of 140 atoms", "program": "Our DFT code, after the semilocal runs in VASP 6.6.1, with our own scripts for the search, the relaxations and the size correction", "known_error": "As it's run here, against 33 measured levels of 4d and 5d metals on a site (21 in Si or Ge), this method was 0.12 eV off on average, or 10% of the gap (32% at worst), and mostly too high, where guessing mid-gap is 26% off. Any that it didn't find in the gap (6) count as at its edge. That passed our mark. As it's run here, 22 levels of single acceptors were 0.12 eV from measured ones on average, or 29% of their mean depth. It gave no value for 2 more, which may be the harder ones. The tests of the method as it's run here weren't blind: the calculation, and our rules for which values count, were refined after results on those cases had been seen, though nothing was fitted to them. It usually binds a localised hole less deeply than the study in r²SCAN does."}, "values": {"host_band_gap_eV": 2.54, "stable_charges": [1, 0, -1], "transition_levels": [{"charges": "+1/0", "above_valence_band_eV": 0.33, "below_conduction_band_eV": 2.21}, {"charges": "0/-1", "above_valence_band_eV": 1.12, "below_conduction_band_eV": 1.42}], "capture_of_a_carrier": {"charge_before": 0, "captures": "electron", "zero_phonon_line_eV": 1.42, "relaxation_energy_eV": 0.8, "mean_phonon_energy_meV": 61, "huang_rhys_factor": 13.0, "classical_barrier_to_nonradiative_capture_eV": 0.12, "emission_peak_if_radiative_eV": 0.63, "emission_width_at_300_K_eV": 0.57}}}, "DD-RSH-CAM": {"method": {"name": "DD-RSH-CAM supercell at one k-point, with the atoms relaxed from where r²SCAN left them after a search in PBEsol, and corrected for its size, with r²SCAN's changes of energy in a larger supercell of 140 atoms", "program": "Our DFT code, after the semilocal runs in VASP 6.6.1, with our own scripts for the search, the relaxations and the size correction", "known_error": "As it's run here, against 31 measured levels of 4d and 5d metals on a site (21 in Si or Ge), this method was 0.17 eV off on average, or 13% of the gap (32% at worst), and mostly too high, where guessing mid-gap is 25% off. Any that it didn't find in the gap (6) count as at its edge. That passed our mark. It gave no value for 2 more. As it's run here, 20 levels of single acceptors were 0.53 eV from measured ones on average, or 122% of their mean depth, and mostly too deep. We count that as a miss. It gave no value for 4 more, which may be the harder ones. The tests of the method as it's run here weren't blind: the calculation, and our rules for which values count, were refined after results on those cases had been seen, though nothing was fitted to them. Localised holes have come out over 1 eV too deep, which for Li in MgO is over 150% of the measured depth."}, "values": {"host_band_gap_eV": 3.94, "stable_charges": [1, 0, -1], "transition_levels": [{"charges": "+1/0", "above_valence_band_eV": 1.24, "below_conduction_band_eV": 2.7}, {"charges": "0/-1", "above_valence_band_eV": 2.01, "below_conduction_band_eV": 1.93}], "capture_of_a_carrier": {"charge_before": 0, "captures": "electron", "zero_phonon_line_eV": 1.93, "relaxation_energy_eV": 0.9, "mean_phonon_energy_meV": 63, "huang_rhys_factor": 14.3, "classical_barrier_to_nonradiative_capture_eV": 0.3, "emission_peak_if_radiative_eV": 1.03, "emission_width_at_300_K_eV": 0.61}}}}, "agreement": "The functionals r²SCAN, HSE06 and DD-RSH-CAM agree that this defect can turn negative (an acceptor level), but not on whether it can also turn positive (a donor level): in r²SCAN it is stable at a charge of 0 and −1; in HSE06 and DD-RSH-CAM at +1, 0 and −1. A level counts here however deep it is, and needn't dope the crystal. In r²SCAN a state at a disputed charge isn't counted, so that difference may not be real. Further charges may be stable in r²SCAN. Of the levels that can be compared, (+1/0) differs most: HSE06 and DD-RSH-CAM put it 13% and 31% of the way up their gaps, and differ by 18% of the gap. These results aren't independent: the hybrids start from r²SCAN's structures and spins, or from each other's, and try no other charge, and r²SCAN takes HSE06's band edges.", "formation_energy_from_the_elements_in_mid_gap": {"about": "The guest comes from its element at 0 K, and any atom that it replaces returns to its own, so no compound limits their chemical potentials. The Fermi level is in the middle of HSE06's gap, and each method has its own lowest charge there. The elements have r²SCAN's structures and magnetic orders in each method, but for weak moments and moves worth under 0.05 eV, and any change that r²SCAN found in a larger supercell is added in each. Unless it's noted otherwise, the r²SCAN and rev-vdW-DF2 values are VASP's, shifted by our DFT code's difference from it on single points in r²SCAN. The HSE06 value comes from the same code and supercells as its levels, with no dispersion forces. The rev-vdW-DF2 value comes from single points in VASP on r²SCAN's structures and spins, at each charge within 0.5 eV of the lowest in r²SCAN. HSE06's and rev-vdW-DF2's formation energies haven't been checked against measurements. The charge in mid-gap is 0 in r²SCAN, −1 in HSE06.", "r²SCAN": {"program": "VASP, shifted towards our DFT code", "charge": 0, "energy_eV": 4.28}, "HSE06": {"program": "our DFT code", "charge": -1, "energy_eV": 4.59, "by_charge_with_fermi_level_at_valence_band_top_eV": {"+1": 4.41, "0": 4.74, "−1": 5.87}}, "rev-vdW-DF2": {"no_value": "In r²SCAN the state in mid-gap has a localised carrier that this functional isn't expected to hold, so it wasn't run."}, "agreement": {"on_the_sign": "they agree", "spread_eV": 0.31, "spread_as_percent_of_the_mean_size": 7}}, "explaining_quantities": {"about": "These are for the first supercell, and the charges that came out stable, except those whose energy is only an estimate. Each functional relaxes from the last one's structure, and stops once it's predicted to gain under 8 meV more (16 in r²SCAN, after its first step), so distances may be a few hundredths of an Å off its own minimum, or still the last one's. One k-point can split bonds that should be equal, by as much as 6% for a soft centre in a narrow gap, and so a splitting of that size doesn't show a real distortion. A guest's move off its site may be false too. Orbitals are Kohn–Sham ones at the supercell's one k-point, which misses the band edges, and count from that functional's own valence-band top with no correction for the cell's charge, so they aren't transition levels. The nearest atoms needn't all be bonded.", "host_band_edges_on_r²SCAN's_structure_with_the_mean_potentials_aligned": {"r²SCAN": {"valence_band_top_eV": 0.0, "conduction_band_bottom_eV": 1.23}, "HSE06": {"valence_band_top_eV": -0.91, "conduction_band_bottom_eV": 1.63}}, "host_static_permittivity_in_r²SCAN_principal_values": [8.8, 8.8, 9.7], "r²SCAN": {"moments_and_shares": "within VASP's atomic spheres", "nearest_atoms_of_the_replaced_atom_Å": {"O": [1.97, 1.97, 1.97, 1.98]}, "by_charge": {"+1": {"is_settled": false, "nearest_atoms_Å": {"O": [2.16, 2.16, 2.17, 2.18]}, "guest_off_its_site_Å": 0.03, "largest_move_of_a_host_atom_Å": 0.23, "the_cell's_moment_μB": 2, "moment_on_the_guest_μB": 0.4, "highest_filled_orbital": {"eV": -0.14, "percent_on_the_guest": 1}, "lowest_empty_orbital": {"eV": 0.03, "percent_on_the_guest": 24}}, "0": {"nearest_atoms_Å": {"O": [2.11, 2.19, 2.2, 2.25]}, "guest_off_its_site_Å": 0.03, "largest_move_of_a_host_atom_Å": 0.3, "percent_of_the_trapped_carrier_on_the_guest": 56}, "-1": {"nearest_atoms_Å": {"O": [2.26, 2.28, 2.28, 2.3]}, "guest_off_its_site_Å": 0.16, "largest_move_of_a_host_atom_Å": 0.44, "the_cell's_moment_μB": 0, "highest_filled_orbital": {"eV": 0.56, "percent_on_the_guest": 40}, "lowest_empty_orbital": {"eV": 2.18, "percent_on_the_guest": 2}}}}, "HSE06": {"moments_and_shares": "Hirshfeld's and Voronoi's, in our DFT code", "nearest_atoms_of_the_replaced_atom_Å": {"O": [1.97, 1.97, 1.97, 1.98]}, "by_charge": {"+1": {"nearest_atoms_Å": {"O": [2.09, 2.1, 2.11, 2.13]}, "guest_off_its_site_Å": 0.09, "largest_move_of_a_host_atom_Å": 0.23, "the_cell's_moment_μB": 2, "moment_on_the_guest_μB": 0.6, "highest_filled_orbital": {"eV": -0.18, "percent_on_the_guest": 0}, "lowest_empty_orbital": {"eV": 0.98, "percent_on_the_guest": 33}}, "0": {"nearest_atoms_Å": {"O": [2.08, 2.15, 2.18, 2.22]}, "guest_off_its_site_Å": 0.02, "largest_move_of_a_host_atom_Å": 0.27, "the_cell's_moment_μB": 1, "moment_on_the_guest_μB": 0.43, "highest_filled_orbital": {"eV": 0.09, "percent_on_the_guest": 21}, "lowest_empty_orbital": {"eV": 1.55, "percent_on_the_guest": 43}}, "-1": {"nearest_atoms_Å": {"O": [2.26, 2.26, 2.26, 2.28]}, "guest_off_its_site_Å": 0.15, "largest_move_of_a_host_atom_Å": 0.43, "the_cell's_moment_μB": 0, "highest_filled_orbital": {"eV": 0.72, "percent_on_the_guest": 37}, "lowest_empty_orbital": {"eV": 3.48, "percent_on_the_guest": 2}}}}, "DD-RSH-CAM": {"moments_and_shares": "Hirshfeld's and Voronoi's, in our DFT code", "nearest_atoms_of_the_replaced_atom_Å": {"O": [1.97, 1.97, 1.97, 1.98]}, "by_charge": {"+1": {"nearest_atoms_Å": {"O": [2.09, 2.1, 2.13, 2.13]}, "guest_off_its_site_Å": 0.11, "largest_move_of_a_host_atom_Å": 0.26, "the_cell's_moment_μB": 2, "moment_on_the_guest_μB": 0.54, "highest_filled_orbital": {"eV": -0.09, "percent_on_the_guest": 15}, "lowest_empty_orbital": {"eV": 2.68, "percent_on_the_guest": 32}}, "0": {"nearest_atoms_Å": {"O": [2.05, 2.17, 2.19, 2.24]}, "guest_off_its_site_Å": 0.02, "largest_move_of_a_host_atom_Å": 0.26, "the_cell's_moment_μB": 1, "moment_on_the_guest_μB": 0.46, "highest_filled_orbital": {"eV": 0.16, "percent_on_the_guest": 20}, "lowest_empty_orbital": {"eV": 3.21, "percent_on_the_guest": 47}}, "-1": {"nearest_atoms_Å": {"O": [2.27, 2.27, 2.28, 2.28]}, "guest_off_its_site_Å": 0.13, "largest_move_of_a_host_atom_Å": 0.43, "the_cell's_moment_μB": 0, "highest_filled_orbital": {"eV": 0.77, "percent_on_the_guest": 33}, "lowest_empty_orbital": {"eV": 4.88, "percent_on_the_guest": 2}}}}}, "structure": {"host": {"relaxed_in": "r²SCAN", "relaxed_by": "our DFT code", "cell": {"a": 3.235, "c": 5.212}, "sites": [["Zn", "2b", "1/3", "2/3", 0], ["O", "2b", "1/3", "2/3", 0.3796]], "starting_structure": "a measured one from the Crystallography Open Database"}, "defect_in_r²SCAN": {"supercell_vectors_Å": [[9.706, 0.0, 0.0], [4.853, 8.406, 0.0], [0.0, 0.0, 10.423]], "the_16_nearest_atoms_from_the_guest_by_charge_Å": {"+1, not settled": [["O", -0.01, 2.04, -0.7], ["O", -1.75, -1.03, -0.74], ["O", -0.02, 0.05, 2.17], ["O", 1.76, -1.05, -0.76], ["Zn", 1.63, -0.94, 2.6], ["Zn", 3.23, 0.0, -0.03], ["Zn", -1.66, -0.94, 2.62], ["O", -0.01, 0.0, -3.25], ["Zn", -0.01, 1.87, -2.66], ["Zn", -3.26, 0.01, -0.03], ["Zn", 1.63, 2.83, 0.0], ["Zn", 1.61, -2.84, -0.03], ["Zn", -1.63, -2.84, -0.02], ["Zn", -1.66, 2.83, 0.0], ["Zn", -0.02, 1.94, 2.65], ["Zn", 1.63, -0.95, -2.7]], "0": [["O", -1.7, -1.0, -0.76], ["O", 1.76, -1.06, -0.74], ["O", -0.03, 2.07, -0.73], ["O", 0.03, 0.02, 2.25], ["Zn", -1.62, -0.94, 2.62], ["Zn", -3.23, 0.01, -0.03], ["Zn", -1.6, -2.82, -0.03], ["Zn", 1.66, -0.96, 2.62], ["Zn", 3.25, -0.03, -0.04], ["Zn", 1.61, 2.82, -0.03], ["Zn", 0.01, 1.92, 2.63], ["Zn", 0.0, 1.88, -2.68], ["Zn", -1.65, 2.83, -0.01], ["Zn", 1.63, -0.95, -2.69], ["Zn", 1.63, -2.85, -0.01], ["O", 0.02, 0.0, -3.29]], "-1": [["O", -0.05, -0.04, 2.26], ["O", -0.05, 2.09, -0.92], ["O", 1.79, -1.09, -0.91], ["O", -1.83, -1.07, -0.9], ["Zn", -0.05, 1.87, 2.47], ["Zn", 1.6, -0.99, 2.47], ["Zn", -1.7, -0.99, 2.48], ["Zn", 1.57, 2.77, -0.16], ["Zn", 3.19, -0.03, -0.16], ["Zn", -1.66, 2.77, -0.16], ["Zn", 1.57, -2.83, -0.16], ["Zn", -3.26, -0.03, -0.16], ["Zn", -1.65, -2.82, -0.16], ["Zn", -0.05, 1.82, -2.82], ["Zn", 1.56, -0.97, -2.81], ["Zn", -1.66, -0.97, -2.81]]}}}, "notes": {"on all the methods": ["Charges from +1 to −3 were calculated, in a supercell of 72 atoms whose images lie 9.7 Å apart. There, at one mean-value k-point, away from Γ, VASP relaxed 48 defect structures with PBEsol, and then, with r²SCAN, the best at each charge that the defect held. A relaxation stops, often at its first step in the second functional, once it is predicted to gain under 4 meV more in the first or 8 meV in the second (16 after its first step), and that gain is counted. One that runs out of steps may have up to 50 meV left. The size correction (after Kumagai and Oba) uses a static permittivity of 8.8 to 9.7 by axis. Of the structures in PBEsol, 28 began from random distortions, at charges of +1, 0 and −1. Where PBEsol left other forms near the best there, the lowest few were relaxed in r²SCAN too. That stage found no clearly lower state that is counted. Since the first supercell's size can decide between close structures, two more of them, at a charge of 0, were relaxed in r²SCAN in a larger one too. No clearly lower state came of that.", "Only the nearest neighbours are listed, so longer bonds may be left out.", "Every value leaves out spin–orbit coupling, which in r²SCAN narrows the host's gap by 0.02 eV (2%).", "The host was relaxed with its symmetry kept. On a coarser k-mesh that both codes took, VASP's gap with the supercell's PAW files differs from our DFT code's in HSE06 by −0.058 eV (−2.3%), and in DD-RSH-CAM by −0.083 eV (−2.1%). The conduction-band bottom is set by our DFT code's gap, so depths below it from VASP's cells would change by as much against VASP's own.", "DD-RSH-CAM's share of exact exchange comes from the electronic permittivity in r²SCAN, and wasn't made self-consistent. Fitted to the screening in the random-phase approximation on r²SCAN's bands, its inverse range is 1.40 Å⁻¹.", "The search can still miss a lower structure. In 91 settled defects of a random sample, twelve further random starting structures at each charge that they held lowered the least energy at some Fermi level by over 0.1 eV in 11, in r²SCAN's first supercell. The median of those falls was 0.4 eV (17% of the gap), and the largest 1.9 eV. Counting unstable charges too, 27 of 424 states fell by over 0.1 eV. This record's values include no such further random structures.", "To scale any error here, 0.1 eV is 3.9% of this crystal's gap in HSE06. The tests and other runs of ours that the methods' notes cite mostly used earlier builds of the programs."], "on r²SCAN": ["Aligned by the mean electrostatic potential, HSE06's valence-band top lies 0.92 eV below r²SCAN's, and its conduction-band bottom 0.40 eV above r²SCAN's, whose gap is 1.23 eV with the supercell's settings. Unless it is said below, a deep level stays put while those edges move, so its depth changes by that edge's shift.", "With r²SCAN, VASP also relaxed the states that are stable or nearly so in a larger supercell, of 140 atoms whose images lie 12.4 Å apart, and corrected them likewise. That changed their energies by +0.02 eV at +1, +0.04 eV at 0, +0.08 eV at 0 with the hole trapped and −0.07 eV at −1. The results include those changes, while the structures are the first cell's. Any other charge takes the change of the nearest one that was repeated without a trapped carrier. Counting from the valence-band top, the first cell alone gave (+1/0) unsettled at 0.76 eV; (0/−1) at 1.58 eV. A still larger cell might move (0/−1) by up to as much again, either way.", "At the level (0/−1) the hole is localised on a single Ag (one with 4 O neighbours). Its energy is taken from the orbital that it empties, in the distorted cell with that orbital filled, since r²SCAN would spread it out, and moves with the valence-band top from r²SCAN to HSE06.", "At a charge of −1, it has 4 O at 2.26 to 2.30 Å, where Zn had 4 O at 1.97 Å. At a charge of +1, with two unpaired electrons and 53% of the atoms' spin on one Ag and three O, it has 4 O at 2.16 to 2.18 Å, where Zn had 4 O at 1.97 Å. At a charge of 0 the defect has the localised hole. 56% of its orbital is on one Ag, with 24% in all on two O nearby. The Ag's 4 bonds to O, of 2.26 to 2.30 Å, shorten by between 0.01 and 0.20 Å.", "At a charge of 0 the defect can capture an electron from the conduction-band bottom, which frees 1.11 eV. The atoms then move, by 2.1 amu^½ Å in mass-weighted distance, and give 0.58 eV to phonons, so the emission peaks at 0.53 eV. That relaxation includes its change of −0.04 eV from the first supercell to the larger one in r²SCAN, since that cell changed the two charges' energies unequally. Of the first supercell's 0.62 eV, 0.25 eV is the correction for the cell's size, mostly for the ions' polarisation beyond it. The motion and its forces are only those within the cell. By the forces that set off that motion, the phonons' mean energy is 56 meV, and so the Huang–Rhys factor is 10. That makes the band 0.42 eV wide at half its height in the cold, and 0.48 eV at 300 K. The two states' parabolas cross 0.12 eV up, which is the classical barrier to capture without light. Any error in HSE06's gap passes into these energies. Stiff modes rule the phonons' mean energy, so the Huang–Rhys factor is a lower bound. This isn't the light of a transition within Ag's own d or f shells, which wasn't calculated. In our tests of an earlier version of this method in GaN, emission peaks were 0.15 to 0.9 eV too low, or 4 to 26% of its gap.", "Where Ag has a partly filled d or f shell, its levels are less sure, since r²SCAN misplaces such a shell.", "The energy at a charge of +1 turns on whether one of its orbitals shifts with a band edge from r²SCAN to HSE06, so neither that nor its levels are settled. Whether a charge more positive than 0 is stable isn't known, since that turns on an energy that this method can't give.", "These numbers aren't settled, and are only for information. With the Fermi level at the valence-band top, the formation energy came out at 1.27 eV at a charge of +1. Counted from the valence-band top, the runs put the level (+1/0) at 0.82 eV.", "O₂ is taken as no richer than at 1000 K and 1 bar, and all else is at 0 K.", "HSE06 often makes so wide a gap too narrow, by a few tenths of an eV or, in the widest, by over 2 eV, so levels may lie further from one edge or both than is given, and one just inside the true gap may be missed. The edges' error also passes into the formation energies of charged states, and of those with a shallow or localised carrier.", "The chemical potentials rest on energies at 0 K in r²SCAN, by our DFT code, of the elements, the host and any competing phases, each relaxed within its symmetry and searched for lower magnetic states in small cells. Those phases were picked from lists of known and predicted crystals by earlier calculations and learned potentials' estimates, so one may have been missed. Unmeasured cells that seem to be only the host with a little of the guest weren't counted."], "on HSE06": ["Our DFT code then relaxed the perfect cell and four of the defect's structures in HSE06, on the same lattice. The perfect cell's atoms moved by up to 0.01 Å, which gained 0.00 eV, and the defect's structures were given the same moves beforehand. The valence-band top and the gap of 2.54 eV are HSE06's by our DFT code for the crystal's own cell, whose atoms were relaxed likewise, but on a k-mesh and with its symmetry kept. That hardly changed the gap.", "At each structure's end our DFT code searched for a lower electronic state, with the net spin free. The atoms were held in that search, so it can miss a state that is lower only once they have moved. For the states that count it found none more than 0.03 eV lower.", "With r²SCAN, VASP also relaxed the states that are stable or nearly so in a larger supercell, of 140 atoms whose images lie 12.4 Å apart, and corrected them likewise. That changed their energies by +0.02 eV at +1, +0.08 eV at 0 and −0.07 eV at −1. HSE06 wasn't run in that cell, and its energies at those charges are given the same changes. A still larger cell might move a level by up to as much again, either way. Any other charge takes the change of the nearest one that was repeated without a trapped carrier. Where its own hole is spread and not trapped, that state takes the change of the one without it.", "As the Fermi level rises through the gap, the defect's charge goes from +1 to 0, then −1. (+1/0) lies 0.33 eV above the valence-band top and 2.21 eV below the conduction-band bottom. (0/−1) lies 1.12 eV above the valence-band top and 1.42 eV below the conduction-band bottom.", "Counting from the valence-band top, the study from r²SCAN's energies, in the same gap, has (+1/0) unsettled at 0.82 eV; (0/−1) at 1.43 eV. That study's energy at a charge of 0 isn't plain r²SCAN's, whose self-interaction tends to spread a carrier. The trapped hole's energy is taken from its orbital, as calculated in the same structure without that carrier. Not all of that study's levels are settled.", "At a charge of −1, it has 4 O at 2.26 Å, where Zn had 4 O at 1.97 Å. At a charge of 0, with one unpaired electron and 70% of the atoms' spin on one Ag and one O, it has 4 O at 2.08 to 2.22 Å, where Zn had 4 O at 1.97 Å. At a charge of +1, with two unpaired electrons and 80% of the atoms' spin on one Ag and three O, it has 4 O at 2.09 to 2.13 Å, where Zn had 4 O at 1.97 Å.", "The defect's own relaxation in HSE06 gained 0.15 eV at +1, 0.02 eV at 0 and 0.01 eV at −1. With self-interaction taken out, the study in r²SCAN traps a hole 1.43 eV from the valence-band top, at a charge of 0. Methods can differ by half an eV or more on such a carrier, even on one structure.", "At a charge of 0 the defect can capture an electron from the conduction-band bottom, which frees 1.42 eV. The atoms then move, by 2.1 amu^½ Å in mass-weighted distance, and give 0.80 eV to phonons, so the emission peaks at 0.63 eV. Of that relaxation, 0.26 eV is the correction for the cell's size, mostly for the ions' polarisation beyond it. The motion and its forces are only those within the cell. By the forces that set off that motion, the phonons' mean energy is 61 meV, and so the Huang–Rhys factor is 13. That makes the band 0.52 eV wide at half its height in the cold, and 0.57 eV at 300 K. The two states' parabolas cross 0.12 eV up, which is the classical barrier to capture without light. Any error in HSE06's gap passes into these energies. Stiff modes rule the phonons' mean energy, so the Huang–Rhys factor is a lower bound. This isn't the light of a transition within Ag's own d or f shells, which wasn't calculated. This hybrid's light, as it's calculated here, wasn't checked against measurement.", "Where Ag has a partly filled d or f shell, its levels are less sure, since its starting structures and spins come from semilocal functionals, and a hybrid too can misplace such a shell.", "HSE06 often makes so wide a gap too narrow, by a few tenths of an eV or, in the widest, by over 2 eV, so levels may lie further from one edge or both than is given, and one just inside the true gap may be missed.", "The search can miss holes that are trapped on separate anions, and the hybrid was given a further start for them only where its notes say so, on one choice of atoms. So a state with several holes may lie lower than any here, by some tenths of an eV or more, which would move or add levels on the valence band's side."], "on DD-RSH-CAM": ["Our DFT code then relaxed the perfect cell and four of the defect's structures in DD-RSH-CAM, on the same lattice. The perfect cell's atoms moved by up to 0.01 Å, which gained 0.01 eV, and the defect's structures were given the same moves beforehand. The valence-band top and the gap of 3.94 eV are DD-RSH-CAM's by our DFT code for the crystal's own cell, whose atoms were relaxed likewise, but on a k-mesh and with its symmetry kept. That hardly changed the gap. DD-RSH-CAM's share of exact exchange falls from 100% at short range to 23% at long range, which is the inverse of the crystal's electronic permittivity, and is half way between at 0.3 Å.", "At each structure's end our DFT code searched for a lower electronic state, with the net spin free. The atoms were held in that search, so it can miss a state that is lower only once they have moved. For the states that count it found none more than 0.03 eV lower.", "With r²SCAN, VASP also relaxed the states that are stable or nearly so in a larger supercell, of 140 atoms whose images lie 12.4 Å apart, and corrected them likewise. That changed their energies by +0.02 eV at +1, +0.08 eV at 0 and −0.07 eV at −1. DD-RSH-CAM wasn't run in that cell, and its energies at those charges are given the same changes. A still larger cell might move a level by up to as much again, either way. Any other charge takes the change of the nearest one that was repeated without a trapped carrier. Where its own hole is spread and not trapped, that state takes the change of the one without it.", "As the Fermi level rises through the gap, the defect's charge goes from +1 to 0, then −1. (+1/0) lies 1.24 eV above the valence-band top and 2.70 eV below the conduction-band bottom. (0/−1) lies 2.01 eV above the valence-band top and 1.93 eV below the conduction-band bottom.", "Counting from the valence-band top, the study from r²SCAN's energies, in HSE06's gap of 2.5 eV, has (+1/0) unsettled at 0.82 eV; (0/−1) at 1.43 eV. That puts (0/−1) 1.11 eV below HSE06's conduction-band bottom. That study's energy at a charge of 0 isn't plain r²SCAN's, whose self-interaction tends to spread a carrier. The trapped hole's energy is taken from its orbital, as calculated in the same structure without that carrier. Not all of that study's levels are settled.", "At a charge of −1, it has 4 O at 2.28 Å, where Zn had 4 O at 1.97 Å. At a charge of 0, with one unpaired electron and 78% of the atoms' spin on one Ag and one O, it has 4 O at 2.05 to 2.24 Å, where Zn had 4 O at 1.97 Å. At a charge of +1, with two unpaired electrons and 90% of the atoms' spin on one Ag and three O, it has 4 O at 2.09 to 2.13 Å, where Zn had 4 O at 1.97 Å.", "The defect's own relaxation in DD-RSH-CAM gained 0.28 eV at +1, 0.05 eV at 0 and 0.02 eV at −1. With self-interaction taken out, the study in r²SCAN traps a hole 1.43 eV from the valence-band top, at a charge of 0. Methods can differ by half an eV or more on such a carrier, even on one structure.", "At a charge of 0 the defect can capture an electron from the conduction-band bottom, which frees 1.93 eV. The atoms then move, by 2.1 amu^½ Å in mass-weighted distance, and give 0.90 eV to phonons, so the emission peaks at 1.03 eV. Of that relaxation, 0.27 eV is the correction for the cell's size, mostly for the ions' polarisation beyond it. The motion and its forces are only those within the cell. By the forces that set off that motion, the phonons' mean energy is 63 meV, and so the Huang–Rhys factor is 14. That makes the band 0.56 eV wide at half its height in the cold, and 0.61 eV at 300 K. The two states' parabolas cross 0.30 eV up, which is the classical barrier to capture without light. Any error in DD-RSH-CAM's gap passes into these energies. Stiff modes rule the phonons' mean energy, so the Huang–Rhys factor is a lower bound. This isn't the light of a transition within Ag's own d or f shells, which wasn't calculated. This hybrid's light, as it's calculated here, wasn't checked against measurement.", "Where Ag has a partly filled d or f shell, its levels are less sure, since its starting structures and spins come from semilocal functionals, and a hybrid too can misplace such a shell.", "In our tests on oxides of Zn, Cd or main-group metals, DD-RSH-CAM's gap was usually wider than the measured one, in nine of them by 0.7 eV on average. So this gap may be too wide, and levels may lie nearer one edge or both than is given.", "The search can miss holes that are trapped on separate anions, and the hybrid was given a further start for them only where its notes say so, on one choice of atoms. So a state with several holes may lie lower than any here, by some tenths of an eV or more, which would move or add levels on the valence band's side."]}, "run_times": ["HSE06 single point, with a search for lower states, in our DFT code (72 atoms): 217 s on 8 vCPUs (AMD EPYC).", "HSE06 relaxation, with a search for lower states, in our DFT code, 3 runs (72 atoms): 137 to 2,181 s each on 8 vCPUs (AMD EPYC).", "HSE06 band edges of the host in our DFT code (4 atoms): 7 s on 16 vCPUs (AMD EPYC).", "HSE06 relaxation of the host's own cell in our DFT code (4 atoms): 24 s on 8 vCPUs (Intel Xeon).", "HSE06 band edges of the host in our DFT code (4 atoms): 31 s on 8 vCPUs (Intel Xeon).", "HSE06 relaxation, with a search for lower states, in our DFT code, 2 runs (72 atoms): 25 to 32 s each on one H200.", "DD-RSH-CAM single point, with a search for lower states, in our DFT code (72 atoms): 311 s on 8 vCPUs (AMD EPYC).", "DD-RSH-CAM relaxation, with a search for lower states, in our DFT code, 2 runs (72 atoms): 222 to 3,778 s each on 8 vCPUs (AMD EPYC).", "DD-RSH-CAM band edges of the host in our DFT code (4 atoms): 9 s on 16 vCPUs (AMD EPYC).", "DD-RSH-CAM relaxation of the host's own cell in our DFT code (4 atoms): 46 s on 8 vCPUs (Intel Xeon).", "DD-RSH-CAM band edges of the host in our DFT code (4 atoms): 44 s on 8 vCPUs (Intel Xeon).", "DD-RSH-CAM relaxation, with a search for lower states, in our DFT code, 3 runs (72 atoms): 33 to 52 s each on one H200.", "HSE06 single point, with a search for lower states, in our DFT code (72 atoms): 16 s on one H100.", "DD-RSH-CAM single point, with a search for lower states, in our DFT code (72 atoms): 11 s on one H200.", "HSE06 single point of a reference in our DFT code, 2 runs (1 to 2 atoms): 16 to 28 s each on 8 vCPUs (AMD EPYC).", "r²SCAN single point, with a search for lower states, in our DFT code, 4 runs (72 atoms): 30 to 163 s each on 8 vCPUs (AMD EPYC, Intel Xeon).", "r²SCAN single point of a reference in our DFT code, 2 runs (1 to 2 atoms): 4 to 6 s each on 8 vCPUs (AMD EPYC)."]}